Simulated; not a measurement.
{"formula": "Mn2CoAl", "space_group": "F-43m", "property": "dilute substitutional solute", "of": {"solute": "Se"}, "method": {"name": "r²SCAN supercell, relaxed in a fixed cell and corrected for its strain", "program": "dft", "known_error": "In pure non-magnetic metals, plain r²SCAN missed 22 measured heats of solution by 0.13 eV on average and up to 0.5, 32 changes of volume by 0.6 Å³ and up to 3.8, with transition metals' the worst, and 18 bindings with a vacancy by 0.07 eV and up to 0.2, and all three heats at saturation were 0.3 to 0.7 eV too high; no compound was checked; no magnet was checked in this functional."}, "notes": ["One atom of Se took the place of one of Al or Co or Mn in a ferrimagnetic supercell of 64 atoms that repeats every 10.1 Å, and the atoms were relaxed in the fixed cell. Each of four unlike sites was calculated.", "An element's sites are numbered in the order in which the structure lists them.", "The remaining notes are on the crystal's structure and ground state.", "A real form can lie above another if it is made at high pressure or temperature. DFT can also misrank two forms, as r²SCAN puts rutile above anatase, and hcp Co above bcc.", "r²SCAN puts the magnetic metals Cr, Fe and Co too low in energy beside many of their compounds, so one that has been made can seem unstable, most of all where that element is among its competing phases.", "r²SCAN can give a metal moments that are too large, or that the real one lacks, and can choose the wrong order.", "r²SCAN's large moments on Mn made several metals' volumes over 5% too large in our tests."], "caution": "The crystal's structure or ground state is in some doubt; see the notes after the results.", "structure": {"cell": {"a": 5.838}, "sites": [["Mn", "4a", 0, 0, 0], ["Mn", "4c", 0.25, 0.25, 0.25], ["Co", "4b", 0.5, 0.5, 0.5], ["Al", "4d", 0.75, 0.75, 0.75]], "relaxed_in": "r²SCAN", "starting_structure": "a calculated one from the Materials Project"}, "values": {"replaces": "Al", "heat_of_solution_from_its_element_eV": 1.3, "chemical_potential_of_the_replaced_atom_for_that_heat_from_its_element_eV": -0.56, "heat_of_solution_at_saturation_eV": 3.1, "change_of_volume_Å3_per_solute_atom": 3.0, "solute_moment_μB": 0.1}, "ground_state": {"method": "r²SCAN", "program": "dft", "energy_above_hull_meV_per_atom": 29, "magnetic_order": "ferrimagnetic"}, "notes_on_the_results": {"notes": ["Its heat of solution on Al is 1.30 eV, counted from trigonal Se (space group P3_121). By these energies the host lies above a mixture of other phases, and so can't grow in equilibrium. The conditions that those would set stand in for its growth, with a chemical potential, counted from the element at 0 K, of −0.56 eV for Al. The heat would be 1.71 eV on Co, 2.46 eV on Mn2 and 2.47 eV on Mn1. At saturation the heat on Al is 3.10 eV, with chemical potentials, counted from the elements at 0 K, of −1.80 eV for Se and −0.56 eV for Al, in equilibrium with solid MnAl from the Materials Project and solid MnSe from the Materials Project. The higher the heat at saturation, the less dissolves. The host lies 23 meV per atom above its competing phases of other formulas, and is taken as level with them for the chemical potentials, which is a convention: setting them by the host and some of those phases could move a heat by many times that much.", "With the Se on Al, relaxing moves the nearest atoms: 10 Mn by between 0.09 Å inwards and 0.06 Å outwards; 4 Co by 0.03 Å outwards. The Se stays on the site, and as nearest neighbours has 10 Mn at 2.43 to 2.98 Å and 4 Co at 2.56 Å. By the cell's stress and the host's bulk modulus, each atom of Se would swell the crystal by 3.0 Å³, or 24% of a mean atom's volume. The Se has a moment of 0.14 μB, along the host's. It changes the crystal's net moment by +2.33 μB.", "On Co the Se would change the volume by +19.5 Å³, has a moment of 0.15 μB against the host's, and has 10 Mn at 2.50 to 2.97 Å and 4 Al at 2.72 Å. On Mn2 it would change the volume by +8.7 Å³, has next to no moment, and has 4 Co at 2.40 to 2.64 Å, 4 Mn at 2.41 to 2.63 Å and 6 Al at 2.84 to 3.20 Å. On Mn1 it would change the volume by +11.6 Å³, ends 0.56 Å off the site, has next to no moment, and has 4 Mn at 2.31 to 2.68 Å, 3 Al at 2.58 Å and 3 Co at 2.61 Å.", "No site between the atoms was calculated. Each cell was relaxed again after the Se had been pushed 0.3 Å off its place, so that no symmetry could hold it. That lowered the cell's energy by 0.06 eV for the lone Se on Mn2 and 0.18 eV for the lone Se on Mn1, and the results above are for those forms. A lower form may still have been missed. Zero-point motion and the entropy of vibrations are left out.", "The remaining notes are on the crystal's structure and ground state.", "The crystal lies 29 meV per atom above another structure of this formula, one from our own calculations in space group Fm-3m."]}, "run_times": {"this_property": ["Choice of a supercell: 2 s on 16 vCPUs (Intel Xeon).", "r²SCAN single point, 3 runs (4 atoms, 3,456 k-points, spin-polarised): 8 to 15 s each on 4 vCPUs, summing to 37 s.", "r²SCAN single point, 6 runs (64 atoms, 6×6×6 k-mesh, spin-polarised): 75 s to 13 min each on 16 vCPUs (AMD EPYC), summing to 29 min.", "r²SCAN relaxation in a fixed cell, 14 runs (64 atoms, 3×3×3 k-mesh, spin-polarised): from 32 s (5 steps) to 5.3 min (7 steps) on 16 vCPUs, summing to 29 min.", "Together these used 16 vCPU-hours.", "Its runs, timed or not, include those on the perfect crystal, but not any shared ones behind its elements' energies and its competing phases."]}}